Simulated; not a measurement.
{"title": "A matched pair for the selective deposition of Ru: Ru(tmm)(CO)₃, with SiMe(NMe₂)₃ as the inhibitor, on Cu(111) and on SiO₂", "precursor": "Ru(tmm)(CO)₃ [tricarbonyl(trimethylenemethane)ruthenium]", "inhibitor": "SiMe(NMe₂)₃ [tris(dimethylamino)(methyl)silane]", "method": "Plane-wave PAW DFT, on periodic slabs. Learned potentials quenched any glass and proposed the poses and paths, and r²SCAN+rVV10 refined the lowest, so it gives the structures, bond lengths and charges. The other functionals' energies are single points on those structures, with hybrids only where the slab has a gap. A lower pose or path may exist, and only a few sorts of first reaction were searched. On a layer those were up to three sorts at what is left of the surface, and one attack on the inhibitor.", "known_errors": "Such calculations failed our test of whether they predict a measured selectivity. A kinetic rule, which we fixed beforehand, turned their energies into a call of growth on one surface, on the other, or with no selectivity. It was right for 22 of 50 published cases (44%), where always saying “no selectivity” is right for 25. Of the 25 selective cases it got 6 and had 3 backwards, and it called 9 of the other 25 selective. Where all the functionals agreed it was right for 19 of 38. On 24 further cases it got 11, as does that same guess. This tests the slabs, the energies and that rule together, and says nothing of any one energy's accuracy. The simpler comparisons of rates that are given here weren't tested themselves, and neither they nor the methods' agreement should be read as a forecast of whether or where a film grows. Each surface is one small, ideal patch, which is taken to stay as it is. A rate is that of the most reactive site that was found, however scarce, so a face with few such sites can seem as reactive as one with many. Steps, grain boundaries, dirt, later reactions, the precursor's decomposition in the gas and the growth of nuclei are left out, so a ratio of first steps' rates isn't a film's selectivity. This method's transition states missed our check against measurements: r²SCAN+rVV10 put 18 of 19, mostly of small molecules on silicon and metals, lower against the gas than experiments do, and was off by 0.38 eV on average (76% of their mean size, or 3.7 decades in a rate at 250 °C), and rev-vdW-DF2 by 0.30 eV (59%). A second check judged r²SCAN+rVV10's mean errors by pass marks that we fixed beforehand. Its measurements are mostly of small molecules, and its desorptions mostly of weakly bound ones, near 200 K. The 55 free-energy barriers to desorption from metals were 22% off, mostly too high, which passes, but is no better than guessing one value for all (rev-vdW-DF2 was 30% off, mostly too low, and misses). Without Au and Ag r²SCAN+rVV10's error is 32%, which would miss. The 31 on bare oxides and graphite were 18% off, which passes (rev-vdW-DF2 was 29% off, and misses). The 20 prefactors of desorption were 1.5 decades off, mostly too high, which only just passes, but is no better than guessing one value for all. The 16 free-energy barriers to a first reaction on metals were 26% off, mostly too low, which misses (rev-vdW-DF2 was 26% off, mostly too low, and misses). The 14 free-energy barriers to a layer's decomposition on metals were 51% off, mostly too high, which misses, and is no better than guessing one value for all (rev-vdW-DF2 was 50% off, and misses). The worst was four times too high, in a perfect layer that left its fragments no free site, and 3 more layers gave no value. The 10 chances that a precursor reacts at a collision were 4.2 decades off, too high in 8, which misses, and is no better than guessing one value for all (rev-vdW-DF2 was 4.0 decades off, too high in 8, and misses). About half of those references are our estimates from the dose that saturates a face, whereas the calculation is for its best site. The 12 chances that H₂ or CH₄ reacts at a collision with a metal were 1.6 decades off, too high in 12, which passes (rev-vdW-DF2 was 1.0 decades off, too high in 10, and passes). The 43 full layers' densities were 27% off, which misses. On metals the outcome was right for 42 of 43 molecules that react on heating, and 18 of 27 that leave whole, which misses. Another 5 of its slowest cases hadn't ended. No rate was checked for a precursor of Mo, Ru or Hf, on a native oxide, or for any precursor on a layer. The SiO₂ slab isn't in its lowest form. The values here count from the slab as it was prepared, unless they say otherwise.", "definitions": "Energies are electronic ones, in eV, with no zero-point term. A binding energy, a top and a reaction energy count from the surface and the molecule apart, and are negative where they lie lower. A reaction's top is its highest saddle, or what stands in for one, and its products may lie higher still. Its barrier is that top above the whole molecule's bound state, as it's given. No barrier was searched between that state and the gas or a path's start, so the desorption barrier is taken as the binding's size. A reaction's values are those of the site where its path was followed, and its product may lie lower at another. A table of the fastest reaction's rates takes each method's own fastest at each temperature. But on a layer each reaction's way in from the gas was followed too, and gives the top where it's the harder step. A layer's loss counts from the intact layer, with any co-reactant apart. It's that of one of the better-held molecules, so a weaker one may go sooner, and the last ones later. A method that has no value for it is given r²SCAN+rVV10's in the fates. Those and the uptakes are a freshly dosed layer's, before any co-reactant. A star marks what is bound to the surface, and ·H a molecule or ligand that has taken up a hydrogen.", "rates": {"about": "Rates are by transition-state theory, from each named method's energies on r²SCAN+rVV10's structures, with a value for each temperature. The spread is the range of the methods' logarithms. rev-vdW-DF2 and optB88-vdW are close kin, so their agreement shows little. Gases are ideal, with their translation, rigid rotation, symmetry number and spin. Calculated vibrations are r²SCAN+rVV10's harmonic ones, of the whole molecule and of the surface's light atoms that it engages. A small imaginary one counts as real, and any under 50 cm⁻¹ is raised to that. Estimated vibrations come from a rule of ours, which turns a gas's rigid motions into soft vibrations and is fitted to calculated ones, so their prefactors are only typical ones. On 919 calculated states, most of them outside that fit, it misses the free energy's thermal part by 12% on average (about 13-fold in a rate at 280 °C), and by far more with bulky ligands, so it's shifted to match a like calculated state where there is one. For a bulky precursor that is bonded or reacting on an insulator's layer, that shift instead comes from fits of ours to how tightly its structure is held, made on about 4,000 calculated states. With each face left out in turn, they miss those states' thermal part by 5% on average (about threefold in a rate at 250 °C). They're less sure in the most crowded states, and at a top that is no saddle. Every site is taken to cover 0.2 nm², to match the calculated one, to ignore its neighbours and to trap each molecule that strikes it while it's empty. Desorption follows from that by detailed balance. “At once” marks a constant over kT/h, about 10¹³ s⁻¹, where this theory fails and no spread is given. A reaction's rate is how fast an unreacted site is converted for good, if that were its only reaction. A product can fall back until its by-product leaves, or until a further step uses it up, which is assumed to take a second. Only the time that a site spends unreacted is counted, unless a reaction's note says otherwise, so a rate can exceed that step's. A layer's group that leaves as a molecule counts as lost only once it's in the gas. An H atom that splits off an arriving molecule on a metal is assumed not to return. The rate includes the wait for a molecule, so it can't exceed the collisions, and methods that all reach that limit may still differ on the barrier. Tunnelling, other conformers and a weakly bound molecule's free gliding are left out, so the spread isn't the whole error. These are single steps on an ideal face, and not rates of growth.", "celsius": [150, 250, 350], "pressures_Pa": {"precursor": 10, "inhibitor": 100}}, "surfaces": {"Cu(111)": {"is": "bare Cu(111)", "work_function_eV": {"r²SCAN+rVV10": 4.93}}, "SiO₂": {"is": "amorphous SiO₂ with 4.1 OH per nm²", "note": "This is one patch of 1.5 nm² of one glass, whose sites differ from each other and from other patches'. It has strained small rings, and hollows about 5 Å deep.", "its_form_here": "These are the values of another form of the surface, 0.02 eV below the prepared one in r²SCAN+rVV10, to which it relaxed once a molecule was taken off.", "slab's_band_edges_from_the_vacuum_eV": {"r²SCAN+rVV10": {"highest_filled": -7.92, "lowest_empty": -1.73}, "HSE06-D3(BJ)": {"highest_filled": -8.86, "lowest_empty": -1.55}}}}, "precursor_on_the_clean_surfaces": {"Cu(111)": {"cell": "0.88 nm², 64 atoms before the gas, 4×4 k-points and 540 eV", "doubts": ["Some of these results are doubtful; see the notes after them."], "whole_molecule": {"shortest_distances_Å": {"its C to the face's Cu": 1.97, "its Ru to the face's Cu": 2.8}, "its_most_stretched_bond": "Ru–C, by 7%", "bader_charge_of_the_bound_molecule_e": -0.49, "binding_energy_eV": {"r²SCAN+rVV10": -0.74, "rev-vdW-DF2": -0.19, "optB88-vdW": -0.2, "spread": "0.55 eV (74%)"}, "vibrations": "calculated", "desorption": {"log10_prefactor_per_second_at_250_C": 18.4, "log10_rate_constant_per_second": {"r²SCAN+rVV10": [10.4, 11.9, 12.9], "rev-vdW-DF2": ["at once", "at once", "at once"], "optB88-vdW": ["at once", "at once", "at once"]}}}, "fastest_reaction_by_r²SCAN+rVV10_at_250_C": {"equation": "Ru(tmm)(CO)₃ → Ru(tmm)(CO)₂* + CO*", "doubts": ["Its top is the highest structure on the lowest way through all that DFT's search calculated, and may be no true saddle.", "Some of these results are doubtful; see the notes after them."], "sort": "scission of its Ru–CO bond", "lengths_at_its_top_Å": {"Ru–C, parting": 2.1}, "bader_charge_of_the_gas's_atoms_at_its_end_e": -0.65, "reaction_energy_eV": {"r²SCAN+rVV10": -1.67, "rev-vdW-DF2": -1.08, "optB88-vdW": -1.12, "spread": "0.59 eV (35%)"}, "vibrations": "calculated", "log10_prefactor_per_second_at_250_C": 13.4, "notes_on_the_results": {"doubts": ["An approximate top stands in for its transition state, so its rate is rough. By r²SCAN+rVV10 at 250 °C its product mostly falls back, so its rate rests on the assumed further step, and would be higher if that is quicker, as when its parts move apart on the metal or one of them desorbs."]}}, "other_reactions": [{"equation": "Ru(tmm)(CO)₃ → Ru(CO)₃* + tmm*", "doubts": ["Some of these results are doubtful; see the notes after them."], "r²SCAN+rVV10": {"reaction_energy_eV": -1.66}, "notes_on_the_results": {"doubts": ["At 250 °C its product mostly falls back.", "One of its bonds parts where no saddle was located, so its saddle is that of another stage.", "Its saddle is very loose, or another motion's.", "On its path the molecule comes near its periodic image, so the values include that contact."]}}, {"equation": "Ru(tmm)(CO)₃ → C₇H₅O₃Ru* + H*, by C–H scission", "r²SCAN+rVV10": {"reaction_energy_eV": -0.54}}], "notes_on_the_results": {"doubts": ["The lowest pose, at -1.38 eV in r²SCAN+rVV10, has one of the molecule's own bonds open. It isn't taken as the bound molecule, as a reaction's path opens such a bond on its way. That can be easy, and a molecule that settles in that pose is held more firmly, and may face higher barriers, than is given."]}}, "SiO₂": {"cell": "1.45 nm², 101 atoms before the gas, 1×1 k-points and 540 eV", "whole_molecule": {"shortest_distances_Å": {"its O to the face's H": 2.04}, "bader_charge_of_the_bound_molecule_e": 0.04, "binding_energy_eV": {"r²SCAN+rVV10": -0.86, "rev-vdW-DF2": -0.73, "optB88-vdW": -1.06, "HSE06-D3(BJ)": -0.93, "ωB97M-V": -0.89, "spread": "0.33 eV (38%)"}, "vibrations": "calculated", "desorption": {"log10_prefactor_per_second_at_250_C": 17.6, "log10_rate_constant_per_second": {"r²SCAN+rVV10": [8.8, 10.5], "rev-vdW-DF2": [10.3, 12.7], "optB88-vdW": [6.3, 8.5, 9.9], "HSE06-D3(BJ)": [7.9, 9.8, 11.0], "ωB97M-V": [8.4, 10.2, 11.4]}}}, "fastest_reaction_by_r²SCAN+rVV10_at_250_C": {"equation": "O–H* + Ru(tmm)(CO)₃ → O–Ru(CO)₃(tmm·H)*", "doubts": ["Some of these results are doubtful; see the notes after them."], "sort": "addition of the face's O–H to its tmm ligand and its Ru", "lengths_at_its_top_Å": {"O–H, parting": 1.51, "H–C, forming": 1.3, "Ru–O, forming": 3.41}, "bader_charge_of_the_gas's_atoms_at_its_end_e": 0.73, "reaction_energy_eV": {"r²SCAN+rVV10": -1.23, "rev-vdW-DF2": -1.05, "optB88-vdW": -1.39, "HSE06-D3(BJ)": -1.19, "ωB97M-V": -1.33, "spread": "0.34 eV (28%)"}, "vibrations": "calculated", "log10_prefactor_per_second_at_250_C": 12.0, "notes_on_the_results": {"doubts": ["By r²SCAN+rVV10 at 250 °C its product mostly falls back, so its rate rests on the assumed further step, and would be higher if that is quicker.", "Its reaction energy is that of a lower form of the product, to which no way was calculated."]}}, "other_reactions": [{"equation": "Ru(tmm)(CO)₃ → Ru(tmm)(CO)₂* + CO", "doubts": ["Some of these results are doubtful; see the notes after them."], "r²SCAN+rVV10": {"reaction_energy_with_the_by_product_in_the_gas_eV": 0.93}, "notes_on_the_results": {"doubts": ["Its saddle is very loose, or another motion's."]}}]}}, "inhibitor_on_the_clean_surfaces": {"Cu(111)": {"cell": "0.88 nm², 64 atoms before the gas, 4×4 k-points and 510 eV", "whole_molecule": {"shortest_distances_Å": {"its N to the face's Cu": 2.34}, "its_most_stretched_bond": "Si–N, by 4%", "bader_charge_of_the_bound_molecule_e": 0.01, "binding_energy_eV": {"r²SCAN+rVV10": -1.0, "rev-vdW-DF2": -0.6, "optB88-vdW": -0.78, "spread": "0.40 eV (40%)"}, "vibrations": "calculated", "desorption": {"log10_prefactor_per_second_at_250_C": 20.3, "log10_rate_constant_per_second": {"r²SCAN+rVV10": [9.4, 11.5, 12.9], "rev-vdW-DF2": ["at once", "at once", "at once"], "optB88-vdW": [12.0, "at once", "at once"]}}}, "fastest_reaction_by_r²SCAN+rVV10_at_250_C": {"equation": "SiMe(NMe₂)₃ → C₇H₂₀N₃Si* + H*, by C–H scission", "doubts": ["Some of these results are doubtful; see the notes after them."], "sort": "scission of one of its C–H bonds", "lengths_at_its_top_Å": {"C–H, parting": 2.09}, "bader_charge_of_the_gas's_atoms_at_its_end_e": -0.32, "reaction_energy_eV": {"r²SCAN+rVV10": -0.56, "rev-vdW-DF2": -0.19, "optB88-vdW": -0.33, "spread": "0.37 eV (66%)"}, "vibrations": "calculated", "log10_prefactor_per_second_at_250_C": 14.6, "notes_on_the_results": {"doubts": ["By r²SCAN+rVV10 at 250 °C its H could return within a second, so its rate holds only if that H is carried off."]}}, "other_reactions": [{"equation": "SiMe(NMe₂)₃ → SiMe(NMe₂)₂* + NMe₂*", "doubts": ["Some of these results are doubtful; see the notes after them."], "r²SCAN+rVV10": {"reaction_energy_eV": -0.68}, "notes_on_the_results": {"doubts": ["At 250 °C its product mostly falls back.", "On its path the molecule comes near its periodic image, so the values include that contact.", "Its reaction energy is that of a lower form of the product, to which no way was calculated."]}}]}, "SiO₂": {"cell": "1.45 nm², 101 atoms before the gas, 1×1 k-points and 540 eV", "whole_molecule": {"shortest_distances_Å": {"its N to the face's H": 1.64}, "bader_charge_of_the_bound_molecule_e": 0.17, "binding_energy_eV": {"r²SCAN+rVV10": -1.27, "rev-vdW-DF2": -1.18, "optB88-vdW": -1.46, "HSE06-D3(BJ)": -1.28, "ωB97M-V": -1.21, "spread": "0.28 eV (22%)"}, "vibrations": "calculated", "desorption": {"log10_prefactor_per_second_at_250_C": 20.4, "log10_rate_constant_per_second": {"r²SCAN+rVV10": [6.4, 9.1, 10.9], "rev-vdW-DF2": [7.4, 9.9], "optB88-vdW": [4.1, 7.2, 9.3], "HSE06-D3(BJ)": [6.3, 9.0, 10.8], "ωB97M-V": [7.1, 9.7, 11.4]}}}, "fastest_reaction_by_r²SCAN+rVV10_at_250_C": {"equation": "O–H* + SiMe(NMe₂)₃ → O–SiMe(NMe₂)₂* + HNMe₂", "sort": "exchange of its NMe₂ with the face's O–H", "lengths_at_its_top_Å": {"O–H, parting": 2.11, "H–N, forming": 1.02, "Si–O, forming": 2.09}, "desorption_barrier_of_the_by_product_eV": {"r²SCAN+rVV10": 0.29, "rev-vdW-DF2": 0.19, "optB88-vdW": 0.32, "ωB97M-V": 0.32}, "vibrations": "calculated", "log10_prefactor_per_second_at_250_C": 12.1}, "other_reactions": [{"equation": "SiMe(NMe₂)₃ → SiC₇H₂₁N₃(H)*, with what it took from the face in brackets", "r²SCAN+rVV10": {"reaction_energy_eV": -1.45}, "notes_on_the_results": {"doubts": ["At 250 °C its product mostly falls back."]}}]}}, "inhibitor_layers": {"Cu(111)": {"form": "a layer of SiC₇H₂₀N₃ from SiMe(NMe₂)₃, held by C–Cu bonds (SiMe(NMe₂)₃ → SiC₇H₂₀N₃* + ½ H₂)", "molecules_in_the_cell": 3, "molecules_per_nm2": 2.0, "height_Å": 7.4, "bonds_to_the_face": {"C–Cu": {"for_each_molecule": 1.0, "mean_Å": 2.09}}, "share_of_the_face_hidden_from_above": 0.94, "widest_opening_from_above_Å": 1.5, "widest_opening_with_one_missing_Å": 6.4, "energy_of_adding_the_first_eV": {"r²SCAN+rVV10": -0.23, "rev-vdW-DF2": 0.24, "optB88-vdW": 0.15, "spread": "0.47 eV (204%)"}, "notes_on_the_results": {"doubts": ["By r²SCAN+rVV10 this form wouldn't be taken up in 100 s at 100 Pa and then stay for a second, between 100 and 300 °C, so the layer may not form.", "At 200 °C, with the inhibitor at 100 Pa and what it gives off at 0.1 Pa, this layer's free energy is about 1.2 eV a cell above that of the clean face, by r²SCAN+rVV10 and a lone molecule's thermal terms. So it would fill only with more of the inhibitor, or less of that gas."]}}, "SiO₂": {"form": "a layer of SiC₅H₁₅N₂ from SiMe(NMe₂)₃, held by Si–O bonds, in place of some of the face's H (SiMe(NMe₂)₃ + H* → SiC₅H₁₅N₂* + C₂H₇N)", "molecules_in_the_cell": 2, "molecules_per_nm2": 1.4, "height_Å": 4.0, "bonds_to_the_face": {"Si–O": {"for_each_molecule": 1.0, "mean_Å": 1.65}}, "hydrogen_bonds": {"the face's O–H to its N": {"for_each_molecule": 0.5, "mean_Å": 1.71}}, "share_of_the_face_hidden_from_above": 0.59, "widest_opening_from_above_Å": 4.5, "widest_opening_with_one_missing_Å": 8.2, "face's_protons_left_in_the_cell": {"O–H": 4}, "energy_of_adding_the_first_eV": {"r²SCAN+rVV10": -1.49, "rev-vdW-DF2": -1.37, "optB88-vdW": -1.59, "HSE06-D3(BJ)": -1.5, "ωB97M-V": -1.46, "spread": "0.22 eV (15%)"}, "loss_by_heat": {"equation": "C₅H₁₅N₂Si* + H* → CH₄ + C₄H₁₂N₂Si*", "doubts": ["Some of these results are doubtful; see the notes after them."], "vibrations": "calculated", "log10_rate_per_molecule_per_second": {"r²SCAN+rVV10": [-18.8, -12.5, -8.3], "rev-vdW-DF2": [-11.1, -7.1], "optB88-vdW": [-16.6, -10.7, -6.8], "HSE06-D3(BJ)": [-20.6, -14.0, -9.5], "ωB97M-V": [-18.6, -12.3, -8.1]}, "notes_on_the_results": {"doubts": ["Its saddle is very loose, or another motion's."]}}}}, "precursor_on_a_full_layer": {"Cu(111)": "It wasn't calculated, since this layer isn't shown to stay at any of these temperatures, by any of the methods.", "SiO₂": {"cell": "1.45 nm², with 145 atoms in the slab and its layer, 1×1 k-points and a cutoff of 540 eV", "whole_molecule": {"shortest_distances_Å": {"its H to the face's Si": 2.98}, "height_of_its_Ru_above_the_undisturbed_layer's_highest_heavy_atom_Å": 0.8, "bader_charge_of_the_bound_molecule_e": -0.01, "binding_energy_eV": {"r²SCAN+rVV10": -0.64, "rev-vdW-DF2": -0.59, "optB88-vdW": -0.84, "HSE06-D3(BJ)": -0.69, "ωB97M-V": -0.69, "spread": "0.25 eV (39%)"}, "vibrations": "estimated", "desorption": {"log10_prefactor_per_second_at_250_C": 17.6, "log10_rate_constant_per_second": {"r²SCAN+rVV10": [11.3, 12.5, "at once"], "rev-vdW-DF2": [11.8, 12.9, "at once"], "optB88-vdW": [8.8, 10.5], "HSE06-D3(BJ)": [10.6, 12.0], "ωB97M-V": [10.6, 12.0]}}}, "other_reactions": [{"equation": "Ru(tmm)(CO)₃ → Ru(tmm)(CO)₂* + CO", "r²SCAN+rVV10": {"reaction_energy_with_the_by_product_in_the_gas_eV": 0.98}}, {"equation": "[C₅H₁₅N₂Si]* + Ru(tmm)(CO)₃ → [C₅H₁₅N₂Si]Ru(tmm)(CO)₂* + CO, where the inhibitor's group is in square brackets", "doubts": ["Some of these results are doubtful; see the notes after them."], "r²SCAN+rVV10": {"reaction_energy_with_the_by_product_in_the_gas_eV": 0.9}, "notes_on_the_results": {"doubts": ["Its saddle wasn't followed down to the reactants and the products.", "The search took the layer to a lower form. Relaxed alone in r²SCAN+rVV10, it lies 0.10 eV lower for the reaction's top, 0.10 eV lower for the products on the surface and 0.10 eV lower for the surface without what leaves, and those energies count from it. No barrier to the layer's change was calculated."]}}]}}, "precursor_on_a_layer_with_one_molecule_missing": {"Cu(111)": "It wasn't calculated, since this layer isn't shown to stay at any of these temperatures, by any of the methods."}, "comparison": {"about": "These are calculated steps on ideal slabs, and no forecast of whether or where a film grows, even where the methods agree. A rule that we built on such steps called 22 of 50 published cases of selective deposition rightly (44%), where always saying “no selectivity” gets 25. What follows comes from the same states as the rates above. The precursor's uptake is how often an empty site gains it for at least a second. Where the bound molecule stays that long, every collision is assumed to count, less any that a calculated saddle before that state turns back. Otherwise it's the collisions times the chance of its likeliest reaction that leaves its central atom there. It has a range where a product can fall back or carry that atom off, or where the whole molecule, if it ignored its neighbours, would fill most sites but leaves within a second, as the further step that uses that state up takes a second or no time. Where r²SCAN+rVV10 has a by-product leave within that second, its calculated exit is the further step, and gives no range. By our own criterion the inhibitor stays where a lone molecule takes the layer's form within 100 s at 100 Pa, and then can't return to the gas within a second. A form that loses an H to a metal, or an acidic one to a bare metallic nitride's N or a metal's adsorbed O (whose hop to the metal is assumed), stays instead unless it's over 0.2 eV uphill in free energy, with that H adsorbed or gone as H₂ at 0.1 Pa, and always where we lack the H's energy. The layer is then taken to be complete, unless heat removes one of its molecules, or takes one over the top of a scission on a metal (other than a β hydrogen's), within a second, which may only thin it, and the precursor then has no rate. Nor has it where a form that wouldn't last crosses such a top, or loses one of two fragments other than H, sooner than it returns to the gas. Otherwise, where no form stays the surface is taken to be clean, though a few molecules may still break there, and where only another form does, whose layer wasn't calculated, the precursor has no rate. A layer is full by our own cut-off on what a further molecule gains, and a missing molecule's site is as it was before the inhibitor came. Further bonds, cross-links and reactions of a molecule's leftover ligands are left out, and only a few sorts of loss were searched. A form that has given off a by-product is assumed not to return, though on a hydroxylated oxide it might, by taking a neighbouring OH's proton.", "the_inhibitor's_fate": {"Cu(111)": {"r²SCAN+rVV10": ["doesn't stay", "doesn't stay", "doesn't stay"], "rev-vdW-DF2": ["doesn't stay", "doesn't stay", "doesn't stay"], "optB88-vdW": ["doesn't stay", "doesn't stay", "doesn't stay"]}, "SiO₂": {"r²SCAN+rVV10": ["stays", "stays", "stays"], "rev-vdW-DF2": ["stays", "stays", "stays"], "optB88-vdW": ["stays", "stays", "stays"], "HSE06-D3(BJ)": ["stays", "stays", "stays"], "ωB97M-V": ["stays", "stays", "stays"]}}, "log10_of_the_precursor's_uptake_on_Cu(111)_over_that_on_SiO₂": {"without the inhibitor": {"r²SCAN+rVV10": [7.6, "6.5 to 7.9", "3.9 to 9.3"], "rev-vdW-DF2": [3.4, "0.8 to 5.2", "-0.6 to 6.7"], "optB88-vdW": ["-0.6 to 1.2", "-2.1 to 2.9", "-3.6 to 4.7"], "spread": [8.2, 8.6, 7.5]}}, "at_250_C": {"the inhibitor": "By r²SCAN+rVV10, on Cu(111) the inhibitor doesn't stay, and on SiO₂ it stays. On SiO₂ one more molecule would still lower the free energy, by up to 0.8 eV, so a real layer may be denser, and may block better. On SiO₂ each of its molecules keeps a reactive group on its Si, whose further reactions are left out. On SiO₂ no rate is given for the layer's loss by H₂.", "without the inhibitor": "By r²SCAN+rVV10, on Cu(111) the precursor is taken up by reacting (Ru(tmm)(CO)₃ → Ru(tmm)(CO)₂* + CO*), at very roughly 10^3 s⁻¹, or at about 10^4 s⁻¹ if the product of another path (Ru(tmm)(CO)₃ → Ru(CO)₃* + tmm*), which can fall back, is used up at once. On Cu(111) the top is approximate, so the rate is rough. On SiO₂ the precursor is taken up by reacting (O–H* + Ru(tmm)(CO)₃ → O–Ru(CO)₃(tmm·H)*), at about 10^-4 s⁻¹. Its calculated uptake is at least tenfold faster on Cu(111) by r²SCAN+rVV10, but left undecided between the two by rev-vdW-DF2 and optB88-vdW."}}, "run_times": {"about": "Measured hours of all the calculations that this pair draws on, most of which other records share. A card is a GPU.", "programs": ["dft", "dft", "PET-MAD-S 1.6.0", "dft-python", "simple-dftd3 1.7"], "r²SCAN+rVV10": {"core_hours": 1578.13, "card_hours": 0.31}, "rev-vdW-DF2": {"core_hours": 120.51}, "optB88-vdW": {"core_hours": 113.88}, "HSE06-D3(BJ)": {"core_hours": 70.14, "card_hours": 0.06}, "ωB97M-V": {"core_hours": 244.28, "card_hours": 0.13}, "searches, and other runs": {"core_hours": 636.55, "card_hours": 0.22}}}